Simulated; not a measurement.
{"formula": "Ti4SnP2S", "space_group": "P-6m2", "property": "relaxed structure and formation energy", "method": {"name": "r²SCAN", "program": "dft", "known_error": "On compounds other than oxides and halides in our tests, it missed measured formation enthalpies by 0.06 eV per atom and volumes by 1.6% on average. Its competing phases and elements may have used any of our builds. Put on one zero, their energies agreed within 0.13 meV per atom in nine of ten, but about one magnetic run in fifty ended in another state."}, "notes": ["A learned potential took the relaxation's first steps, and DFT finished it. No distortion of lower symmetry was looked for, except any that an order of spins or orbitals brings, so the crystal may be unstable against one.", "The values with spin–orbit coupling rest on a further run, with no atom moved. All the others leave it out.", "The hull is built from a list of measured and predicted phases of these elements, in the same method. Most of those were relaxed by a learned potential and then loosely by DFT, which in a few left the potential's cell as it was.", "In our tests the cohesive energies of 22 transition metals missed by 0.4 eV per atom on average, and a compound carries its elements' errors in proportion.", "The states at the Fermi level are averaged over about 0.1 eV.", "A label such as Ti1 counts that element's sites, in the structure's order.", "Our list of phases has no other structure of this formula, so none was compared."], "values": {"formation_energy_eV_per_atom": -1.155, "energy_above_hull_meV_per_atom": 54, "cohesive_energy_eV_per_atom": 5.12, "band_gap_eV": 0.0, "states_at_fermi_level_per_eV_per_atom": 0.65, "unenhanced_sommerfeld_coefficient_mJ_per_K2_per_mol_of_atoms": 1.54, "density_g_per_cm3": 5.01, "volume_Å3_per_atom": 16.73, "magnetic_order": "none", "formation_energy_with_spin_orbit_eV_per_atom": -1.155, "band_gap_with_spin_orbit_eV": 0.0, "states_at_fermi_level_with_spin_orbit_per_eV_per_atom": 0.65, "dimensions_of_bonding": 3, "is_polar": false, "nearest_neighbours_Å": {"Ti–P": 2.39, "Ti–S": 2.57, "Ti–Sn": 2.91}, "neighbours": {"Ti1": "3 P at 2.43 Å, 3 S at 2.57 Å and 4 Ti (1 at 3.18 and 3 at 3.29 Å) [TiP₃S₃ octahedron, angles 86 to 93°]", "Ti2": "3 P at 2.39 Å, 3 Sn at 2.91 Å and 3 Ti at 3.29 Å", "Sn": "6 Ti at 2.91 Å and 6 Sn at 3.51 Å", "P": "6 Ti (3 at 2.39 and 3 at 2.43 Å)", "S": "6 Ti at 2.57 Å"}, "lowest_mixture_of_other_formulas": [{"formula": "Ti3P2", "space_group": "Pnma", "share_of_atoms": 0.625, "formation_energy_eV_per_atom": -1.274, "structure_is_by_analogy": true}, {"formula": "TiS", "space_group": "P-6m2", "share_of_atoms": 0.25, "formation_energy_eV_per_atom": -1.651, "structure_is_from": "the Materials Project"}, {"formula": "Sn", "share_of_atoms": 0.125}], "energy_above_that_mixture_meV_per_atom": 54}, "structure": {"cell": {"a": 3.506, "c": 12.573}, "sites": [["Ti", "2g", 0, 0, 0.3735], ["Ti", "2h", "1/3", "2/3", 0.1668], ["Sn", "1a", 0, 0, 0], ["P", "2i", "2/3", "1/3", 0.2672], ["S", "1d", "1/3", "2/3", 0.5]], "relaxed_in": "r²SCAN", "before_relaxation": {"source": "a calculated one from the Open Quantum Materials Database", "space_group": "P-6m2", "cell": {"a": 3.501, "c": 12.664}, "sites": [["Ti", "2g", 0, 0, 0.3748], ["Ti", "2h", "1/3", "2/3", 0.1675], ["Sn", "1a", 0, 0, 0], ["P", "2i", "2/3", "1/3", 0.2683], ["S", "1d", "1/3", "2/3", 0.5]]}}, "notes_on_the_results": {"notes": ["Through its 3 P and 3 S, Ti1 shares a face with 1 Ti, edges with 9 Ti, and corners with 9 Ti (Ti–S/P–Ti 134 to 179°). Through its 3 P, Ti2 shares edges with 3 Ti, and corners with 9 Ti (Ti–P–Ti 95 to 179°). That count leaves out Sn.", "The formation energy is relative to ω-Ti (lower in r²SCAN than its usual form), grey Sn, black P (measured enthalpies usually start from red P or else from white P, which lies higher) and orthorhombic S₈.", "No lower state came from starting with parallel or opposed spins."]}, "run_times": {"relaxation_and_ground_state": ["The learned potential PET-MAD, first guess at the structure, which DFT may not use (8 atoms): 10 s on 4 vCPUs (AMD EPYC).", "r²SCAN single point, 11 runs: from 7 s (8 atoms, 400 k-points, light settings) to 31 s (16 atoms, 200 k-points, spin-polarised, light settings) on 4 vCPUs, summing to 2.8 min.", "r²SCAN single point (16 atoms, 200 k-points, spin-polarised, light settings): 12 s on 16 vCPUs (Intel Xeon).", "r²SCAN relaxation (8 atoms, 363 k-points, 4 steps): 20 s on 4 vCPUs (Intel Xeon).", "r²SCAN relaxation (8 atoms, 784 k-points, 4 steps): 15 s on 16 vCPUs (Intel Xeon).", "r²SCAN single point with band energies (8 atoms, 484 k-points, bands at 180 k-points): 13 s on 4 vCPUs (AMD EPYC).", "r²SCAN single point with density of states (8 atoms, 192 k-points, 1,536-point k-mesh for the density of states): 21 s on 4 vCPUs (Intel Xeon).", "r²SCAN+SOC single point with density of states (8 atoms, 192 k-points, 1,536-point k-mesh for the density of states): 16 s on 16 vCPUs (AMD EPYC).", "Together these used 27 vCPU-minutes."]}}